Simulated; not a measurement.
{"formula": "Sr2TeSe5", "space_group": "P2_12_12", "property": "relaxed structure and formation energy", "method": {"name": "r²SCAN+rVV10", "program": "dft"}, "notes": ["A learned potential took the relaxation's first steps, and DFT finished it. No distortion of lower symmetry was looked for, except any that an order of spins or orbitals brings, so the crystal may be unstable against one.", "The values with spin–orbit coupling rest on a further run, with no atom moved. All the others leave it out.", "The hull is built from a list of measured and predicted phases of these elements, in the same method. Most of those were relaxed by a learned potential and then loosely by DFT, which in a few left the potential's cell as it was.", "A label such as Sr1 counts that element's sites, in the structure's order.", "The formation energy is relative to fcc Sr (ferromagnetic in r²SCAN+rVV10, unlike the real metal; the moments lower that metal by about 8 meV per Sr atom), trigonal Te and trigonal Se.", "Our list of phases has no other structure of this formula, so none was compared."], "caution": "Some of these results are doubtful; see the notes after them.", "structure": {"cell": {"a": 12.695, "b": 16.472, "c": 4.144}, "sites": [["Sr", "4c", 0.1293, 0.1796, 0.4956], ["Sr", "4c", 0.2443, 0.9302, 0.4941], ["Te", "4c", 0.0538, 0.6232, 0.9918], ["Se", "2a", 0, 0, 0.3474], ["Se", "2b", 0, 0.5, 0.5427], ["Se", "4c", 0.0513, 0.8872, 0.0075], ["Se", "4c", 0.1022, 0.7292, 0.5403], ["Se", "4c", 0.1534, 0.3169, 0.9985], ["Se", "4c", 0.2446, 0.0698, 0.991]], "relaxed_in": "r²SCAN+rVV10", "before_relaxation": {"source": "a guess, made by putting other elements into another crystal's structure, and relaxing or resizing it with learned potentials", "space_group": "P2_12_12", "cell": {"a": 12.763, "b": 16.529, "c": 4.211}, "sites": [["Sr", "4c", 0.1304, 0.1811, 0.4955], ["Sr", "4c", 0.2429, 0.9293, 0.4966], ["Te", "4c", 0.0544, 0.622, 0.9799], ["Se", "2a", 0, 0, 0.3345], ["Se", "2b", 0, 0.5, 0.538], ["Se", "4c", 0.0505, 0.8863, 0.0083], ["Se", "4c", 0.1008, 0.7267, 0.5404], ["Se", "4c", 0.1527, 0.3183, 0.9978], ["Se", "4c", 0.246, 0.0695, 0.9927]]}}, "values": {"formation_energy_eV_per_atom": -1.218, "energy_above_hull_meV_per_atom": 0, "cohesive_energy_eV_per_atom": 3.71, "band_gap_eV": 0.11, "gap_is_direct": false, "least_direct_gap_eV": 0.24, "density_g_per_cm3": 5.35, "volume_Å3_per_atom": 27.08, "magnetic_order": "none", "formation_energy_with_spin_orbit_eV_per_atom": -1.214, "band_gap_with_spin_orbit_eV": 0.08, "least_direct_gap_with_spin_orbit_eV": 0.21, "dimensions_of_bonding": 3, "is_polar": false, "nearest_neighbours_Å": {"Se–Se": 2.42, "Te–Se": 2.63, "Sr–Se": 3.06}, "neighbours": {"Sr1": "9 Se at 3.07 to 3.51 Å", "Sr2": "9 Se at 3.06 to 3.78 Å", "Te": "6 Se at 2.63 to 3.13 Å [TeSe₆ octahedron, uneven bonds, angles 82 to 96°]", "Se1": "2 Se at 2.42 Å (109° apart) and 4 Sr (2 at 3.36 and 2 at 3.44 Å)", "Se2": "4 Te (2 at 2.84 and 2 at 3.13 Å) and 2 Sr at 3.45 Å", "Se3": "1 Se at 2.42 Å and 4 Sr (2 at 3.25, 1 at 3.31 and 1 at 3.32 Å)", "Se4": "2 Te at 2.63 and 2.93 Å (96° apart) and 3 Sr (1 at 3.31, 1 at 3.51 and 1 at 3.78 Å)", "Se5 and Se6": "1 Te at 2.71 to 2.81 Å and 4 Sr at 3.06 to 3.13 Å"}, "lowest_mixture_of_other_formulas": [{"formula": "SrTeSe3", "space_group": "P2_12_12_1", "share_of_atoms": 0.625, "formation_energy_eV_per_atom": -0.992, "structure_is_by_analogy": true}, {"formula": "SrSe", "space_group": "Fm-3m", "share_of_atoms": 0.25, "formation_energy_eV_per_atom": -2.388, "structure_is_from": "the Materials Project"}, {"formula": "Se", "share_of_atoms": 0.125}], "energy_above_that_mixture_meV_per_atom": -1}, "notes_on_the_results": {"notes": ["With a gap as narrow as this crystal's, r²SCAN+rVV10 can put the wrong valley lowest, as it does in Ge.", "Its formula gives only the ratio of its atoms. Judged by their distances, some form Te2Se7 and Se3 groups.", "Through its 9 Se, Sr1 shares faces with 5 Sr, edges with 4 Te, and corners with 9 Sr. Through its 9 Se, Sr2 shares faces with 5 Sr, edges with 4 Te, and corners with 8 Sr and 2 Te. Through its 6 Se, Te shares edges with 8 Sr and 3 Te, and corners with 2 Sr and 2 Te (Te–Se–Te 174°).", "The relaxed crystal is itself among the listed phases, one built by analogy with a form of Sr₂SnSe₅.", "No moments survive from a start with parallel spins.", "The band gap is indirect, from a point near k = (0.28, 0, 0.48) to Γ. The least direct gap lies at Γ. Here k is in the reciprocal axes of the conventional cell.", "Spin–orbit coupling changes the gap by at most a third, and on average narrows the direct gaps by under a third of the least one, so the bands are taken not to be inverted by it. Its band edges weren't searched for again with spin–orbit coupling, so its gap with that may be too wide.", "In r²SCAN+rVV10, a gap as narrow as this crystal's is often half the real one, or less."], "on_the_method": {"known_error": "On compounds with a large volume per atom in our tests, it missed measured formation enthalpies by 0.06 eV per atom and volumes by 1.7% on average. Its competing phases and elements may have used any of our builds. Put on one zero, their energies agreed within 0.13 meV per atom in nine of ten, but about one magnetic run in fifty ended in another state."}}, "run_times": {"relaxation_and_ground_state": ["The learned potential PET-MAD, first guess at the structure, which DFT may not use (32 atoms): 10 s on 4 vCPUs (Intel Xeon).", "r²SCAN+rVV10 single point, 3 runs (32 atoms): from 22 s (12 k-points, spin-polarised, light settings) to 35 s (60 k-points) on 16 vCPUs (AMD EPYC), summing to 88 s.", "r²SCAN+rVV10 single point, 2 runs (32 atoms, 12 k-points): 30 s (light settings) and 48 s on 4 vCPUs (AMD EPYC).", "r²SCAN+rVV10 relaxation (32 atoms, 24 k-points, 8 steps): 58 s on 16 vCPUs (AMD EPYC).", "r²SCAN+rVV10 single point with band energies, 3 runs (32 atoms, 28 k-points): from 31 s (bands at 10 k-points) to 89 s (bands at 71 k-points) on 16 vCPUs (AMD EPYC), summing to 2.6 min.", "r²SCAN+rVV10+SOC single point with band energies (32 atoms, 12 k-points, bands at 13 k-points): 2.0 min on 16 vCPUs (AMD EPYC).", "Together these used 2.0 vCPU-hours."]}}